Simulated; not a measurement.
{"formula": "Mg4Ag3Ga4", "space_group": "C2/m", "property": "optical response and colour of a metal", "method": {"name": "r²SCAN", "program": "dft", "known_error": "In our tests on 21 metals, its reflectance near 633 nm missed the measured one by 4 percentage points in the median, but by 19 to 28 in copper, TiN and AuAl₂, and in an earlier test by 38 in VN."}, "notes": ["The spectrum is that of independent particles, without local fields or spin–orbit coupling. The free electrons' damping isn't calculated, but taken as 0.1 eV. The transitions between bands are smeared by 0.1 eV, and their lifetimes, which would smooth peaks and dips, are left out.", "A reflectance is a flat surface's at normal incidence, and the colour is that of its mirror reflection in daylight. They and ε are means over polarisations. The film is free-standing and has that mean ε, and the sunlight is AM1.5G. The sphere is far smaller than the wavelength, and a value for a range is a mean over photon energy.", "r²SCAN puts the filled d bands of Ag too high, so any transitions from them begin too low, in a true metal by some tenths of an eV.", "The lowest plasmon is taken as the first energy at which ε₁ rises through zero with an ε₂ under 2, or under 5 if that zero is sharp. The strongest peak of energy loss can lie far higher. Over 8 eV ε₁ often grazes zero, so the plasmon can be many eV wide, and another zero could have counted. Its energy hasn't been tested against measurement."], "values": {"unscreened_plasma_energy_of_free_electrons_eV": 6.5, "least_unscreened_plasma_energy_over_polarisations_eV": 4.22, "polarisation_of_plasmon_and_onset": "in the direction in which the crystal conducts best", "lowest_plasmon_eV": 11.39, "interband_onset_eV": null, "reflectance_percent": {"450 nm": 75, "550 nm": 75, "633 nm": 75, "650 nm": 75}, "permittivity_at_633_nm": {"ε1": -17, "ε2": 26}, "interband_ε2": {"0.5 eV": 92, "0.75 eV": 48, "1 eV": 29, "1.25 eV": 27, "1.5 eV": 34, "2 eV": 25, "3 eV": 10, "5 eV": 2.6}, "plasmonic_quality_−ε1/ε2_at_633_nm": 0.66, "colour_CIELAB": {"L*": 89, "a*": -1, "b*": 0, "C*": 1}, "sunlight_absorbed_by_an_opaque_piece_percent": 23, "daylight_through_a_10_nm_film_percent": 15, "width_of_hyperbolic_range_eV": 0.0, "absorption_of_a_small_sphere_in_water_um2_per_um3": {"400 to 700 nm": 9.5, "700 to 1350 nm": 2.6}, "mean_interband_ε2_from_800_to_2500_nm": 40}, "structure": {"cell": {"a": 28.922, "b": 4.431, "c": 3.112, "beta": 90.28}, "sites": [["Mg", "4i", 0.1805, 0, 0.4954], ["Mg", "4i", 0.4474, 0, 0.5106], ["Ag", "2a", 0, 0, 0], ["Ag", "4i", 0.3608, 0, 0.0078], ["Ga", "4i", 0.0912, 0, 0.9908], ["Ga", "4i", 0.2713, 0, 0.0021]], "relaxed_in": "r²SCAN", "starting_structure": "a calculated one from the Alexandria database"}, "ground_state": {"method": "r²SCAN", "program": "dft", "energy_above_hull_meV_per_atom": 36, "magnetic_order": "none"}, "notes_on_the_results": {"notes": ["The free electrons' plasma energy is 6.50 eV (8.0 along c, 6.7 along b and 4.2 along a). The plasmon is given for light polarised in the direction in which the crystal conducts best. With the transitions between bands, the lowest plasmon lies at 11.39 eV, where that polarisation's ε₁ rises through zero and ε₂, with the free electrons' part, is 0.81.", "Up to 8 eV, the mean ε₂ of the transitions between bands has a local peak of 34 at 1.5 eV. For light polarised in the direction in which the crystal conducts best, the ε₂ of the transitions between bands is already over 1 at 0.3 eV, the lowest energy that is looked at, so no onset is given. A clear window, in which it stays under 1 just above the plasmon, is looked for only where the plasmon lies under 5 eV.", "At 633 nm, by axis, ε is −24 + 11i along c, −19 + 27i along b and −8.8 + 41i along a. Depending on the polarisation, the reflectance runs from 68 to 85%, a contrast of 17 points.", "The absorption of a small sphere of it in water has no strong, clear peak between 0.5 and 5 eV, but rises to 153 μm² per μm³ by 5 eV. The sphere's plasmon needs ε₁ near −3.5 and a small ε₂.", "From 1.16 eV to 1.60 eV, ε₁ is negative for one polarisation and positive for another. But to count as hyperbolic it has to be larger in size than ε₂ in both, and no such range is 0.05 eV wide. Within that stretch it comes nearest at 1.32 eV, where ε is −48 + 19i along c and 9.8 + 40i along a.", "The remaining notes are on the crystal's structure and ground state.", "The crystal's structure is within 0.1 Å of space group Cmmm.", "The crystal's relaxation began in space group P-1 with 11 atoms in the primitive cell, and ended within 0.03 Å of the higher symmetry of space group C2/m."]}, "run_times": {"this_property": ["r²SCAN single point with independent-particle optics (11 atoms, 320 k-points, 80-point k-mesh for the optics, 137 bands, k·p interpolation between the k-points): 65 s on 16 vCPUs (AMD EPYC)."]}}